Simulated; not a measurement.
{"formula": "Zr4MnBi2", "space_group": "I4/mcm", "property": "electric field gradients and quadrupole couplings", "method": {"name": "r²SCAN", "program": "dft", "known_error": "In our tests on 74 crystals, none a known magnet or with a U, 83 quadrupole couplings lay typically 10% from the measured ones, but small ones can be far off, and in four salts with nearly degenerate d orbitals Fe's Mössbauer splittings were mostly 1.6 to 3 times too large."}, "notes": ["The gradients are for atoms at rest. Vzz is the tensor's principal value of largest size. A coupling is the size of eQVzz/h, for the isotope's tabulated quadrupole moment Q (Stone, IAEA, INDC(NDS)-0833, 2021, and for Bi arXiv:2503.19488). The gradients are calculated with harder PAW data than usual, which can change the gradients at elements other than Bi by about a tenth.", "Spin–orbit coupling is left out, which can move the gradients at and beside Bi. In our tests it moved some heavy elements' by next to nothing, and Bi's in Bi₂Se₃ by over half.", "The gradients are those of the magnetic state, whose order, uneven filling of the orbitals or slight distortion can give a site a gradient or an asymmetry that the structure's symmetry forbids. Where it makes a site's atoms differ, the largest is given. An NQR line leaves out the hyperfine field of that order, which would split it.", "The remaining notes are on the crystal's structure and ground state.", "r²SCAN can give a metal moments that are too large, or that the real one lacks, and can choose the wrong order."], "caution": "Some of these results are doubtful; see the notes after them.", "structure": {"cell": {"a": 11.17, "c": 5.363}, "sites": [["Zr", "16k", 0.0816, 0.1988, 0], ["Mn", "4a", 0, 0, 0.25], ["Bi", "8h", 0.1419, 0.6419, 0]], "relaxed_in": "r²SCAN", "starting_structure": "a calculated one, made by putting other elements into a structure from the Materials Project or the Crystallography Open Database and relaxing it with the learned potential PET-OMat"}, "values": {"sites": {"Zr": {"Vzz_1e21_V_per_m2": 4.05, "asymmetry": 0.33, "isotope": "91Zr", "quadrupole_coupling_size_MHz": 17.2, "highest_NQR_line_MHz": 5.06}, "Mn": {"Vzz_1e21_V_per_m2": 0.98, "asymmetry": 0.0, "isotope": "55Mn", "quadrupole_coupling_size_MHz": 7.81, "highest_NQR_line_MHz": 2.34}, "Bi": {"Vzz_1e21_V_per_m2": 19.7, "asymmetry": 0.32, "Vzz_axis": "along c", "isotope": "209Bi", "quadrupole_coupling_size_MHz": 201, "highest_NQR_line_MHz": 33.2}}}, "ground_state": {"method": "r²SCAN", "program": "dft", "energy_above_hull_meV_per_atom": 0, "magnetic_order": "antiferromagnetic"}, "notes_on_the_results": {"notes": ["By Löwdin's projections, Bi's p orbital along the axis of Vzz holds 1.25 electrons, and the two across it 1.27 each on average. These counts move charge from anions to cations, so they compare only between sites with like neighbours, and to about 0.03 electron. In our tests an imbalance of under 0.2 electron followed the gradient poorly.", "At Zr and Mn, a coarser mesh of k-points may change the gradient by up to a quarter, or by 0.04 × 10²¹ V/m² where it is small."]}, "run_times": {"this_property": ["r²SCAN single point with electric field gradients, 2 runs (28 atoms, spin-polarised, 800 eV cutoff): 1.8 min (80 k-points) and 3.0 min (160 k-points) on 16 vCPUs (AMD EPYC).", "r²SCAN single point (28 atoms, 160 k-points, spin-polarised): 92 s on 16 vCPUs (AMD EPYC).", "Together these used 1.7 vCPU-hours."]}}